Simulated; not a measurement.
{"formula": "Nb4VS8", "space_group": "P6_3/mmc", "property": "plasma frequency and Fermi velocity", "method": {"name": "r²SCAN", "program": "The DFT code and BoltzTraP2 26.3.1", "known_error": "In our tests on 28 metals, its plasma frequencies missed the measured ones by 13% in the median and were mostly too high, most of all in the magnets Fe and FeSn, at 1.7 and 2.6 times the measured."}, "notes": ["BoltzTraP2 interpolated the bands from 207 irreducible k-points. The sums over the Fermi surface are at 300 K, without spin–orbit coupling. The plasma frequency is Drude's, unscreened. All electrons are taken to have one mean free path λ, which isn't calculated. Correlations that make electrons heavier are left out.", "These are the figures of the magnetic order that is given, and can change much with that order.", "The remaining notes are on the crystal's structure and ground state.", "Without a U, r²SCAN can turn an insulating sulfide or selenide with moments into a metal, as r²SCAN did GaV₄S₈ in our tests, though most such metals had no gap in HSE06 either.", "r²SCAN can give a metal moments that are too large, or that the real one lacks, and can choose the wrong order."], "caution": "The crystal's structure or ground state is in some doubt; see the notes after the results.", "structure": {"cell": {"a": 6.685, "c": 12.232}, "sites": [["Nb", "2b", 0, 0, 0.25], ["Nb", "6h", 0.4947, 0.9894, 0.25], ["V", "2a", 0, 0, 0], ["S", "4f", "1/3", "2/3", 0.1208], ["S", "12k", 0.1661, 0.3322, 0.6224]], "relaxed_in": "r²SCAN", "starting_structure": "a calculated one from the Materials Project"}, "values": {"plasma_frequency_eV": 1.91, "rms_fermi_velocity_1e5_m_per_s": 2.59, "resistivity_times_mean_free_path_1e-16_ohm_m2": 37.4, "lowest_plasma_frequency_eV": 1.01, "highest_plasma_frequency_eV": 2.22, "resistivity_times_mean_free_path_along_best_axis_1e-16_ohm_m2": 28.4, "resistivity_times_mean_free_path_along_worst_axis_1e-16_ohm_m2": 103, "spin_polarisation_of_current_percent": -7}, "ground_state": {"method": "r²SCAN", "program": "dft", "energy_above_hull_meV_per_atom": 0, "magnetic_order": "ferromagnetic", "kind_of_order_is_decided_in_this_method": false}, "notes_on_the_results": {"notes": ["The plasma frequency is 2.22 eV in the ab plane and 1.01 along c, with a root mean square of 1.91.", "The resistivity times λ is 28.4 × 10⁻¹⁶ Ω m² in the ab plane and 103 along c, with a harmonic mean of 37.4.", "The mean plasma frequency is 1.30 eV for the majority spin and 1.39 eV for the minority spin, which add in squares. In these sums the two spins have 0.21 and 0.16 states per eV and atom, with root-mean-square velocities of 2.36 and 2.87 × 10⁵ m/s. With one relaxation time, the current's spin polarisation is 7%, in favour of the minority spin.", "The remaining notes are on the crystal's structure and ground state.", "The magnetic order is undecided, since the lowest states are too close to rank with confidence."]}, "run_times": {"this_property": ["r²SCAN single point with band energies, 5 runs (26 atoms, 180 k-points, spin-polarised): from 41 s (bands at 40 k-points) to 2.2 min (bands at 320 k-points) on 16 vCPUs (AMD EPYC), summing to 7.2 min.", "BoltzTraP2, band interpolation and Boltzmann transport, 3 runs (26 atoms): from 4 s (12 bands, 40 irreducible k-points) to 4 s (13 bands, 207 irreducible k-points) on 4 vCPUs (AMD EPYC), summing to 12 s.", "Together these used 1.9 vCPU-hours."]}}